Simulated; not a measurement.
{"formula": "GdTaO4", "space_group": "P2/c", "property": "core-level binding energy in X-ray photoemission", "of": {"line": "Gd 3d5/2"}, "method": {"name": "HSE06 without the valence electrons' spin–orbit coupling, with a core electron taken out of one atom in a supercell of 48 atoms, and the valence electrons relaxed (ΔSCF), but with at most seven electrons in that atom's 4f shell", "program": "The DFT code for the core holes, with the earlier builds' PAW data, and the DFT code for the rest", "known_error": "In our tests without moments, this calculation in HSE06 put 15 measured lines of elements past Ti too low by 0.4 to 2.8 eV. From a many-body calculation of the free atom, the DFT code estimates that HSE06 puts this level 5.1 eV (0.43%) too low, which isn't added."}, "notes": ["The spins were started in the crystal's antiferromagnetic order. The calculated moment on Gd, if it is real, would split the line into a multiplet. The hole's spin is lined up with it in the cheaper way, and only that one energy is given. Whether the hole leaves its atom in the same spin state isn't checked.", "The hole leaves the supercell charged. The DFT code adds 0.50 eV for its periodic images, with the electrons' permittivity of 4.7 to 5.2 that it gives in PBEsol.", "Counted from the valence band's top, an energy tells as much of that top as of the atom's charge, and a spectrum that is counted from the Fermi level would lie higher.", "A real line of Gd is often split, since a hole can change the filling of the f shell or couple to it, and this gives only one energy for it.", "The energies are the calculation's own, with no measured line to set their scale. In the supercell, the DFT code's search for a lower state of the electrons was off. Satellites, vibrations and surfaces are left out.", "The remaining notes are on the crystal's structure and ground state.", "In a wide-gap oxide of Ti, V, Nb, Ta, Mo or W, the gap in r²SCAN is typically 0 to 15% below the measured edge of absorption, by our tests.", "r²SCAN can choose the wrong magnetic order, or give one to a crystal that really has none."], "values": {"binding_energy_from_the_valence_band_top_eV": 1179.47, "counted_from": "the valence band's top"}, "structure": {"cell": {"a": 5.167, "b": 5.515, "c": 5.356, "beta": 96.67}, "sites": [["Gd", "2e", 0, 0.2342, 0.25], ["Ta", "2f", 0.5, 0.6913, 0.25], ["O", "4g", 0.2535, 0.0877, 0.604], ["O", "4g", 0.2713, 0.437, 0.9921]], "relaxed_in": "r²SCAN", "starting_structure": "a calculated one from the Materials Project"}, "ground_state": {"method": "r²SCAN", "program": "dft", "energy_above_hull_meV_per_atom": 0, "magnetic_order": "antiferromagnetic"}, "notes_on_the_results": {"notes": ["The 4f shell of the atom with the hole is limited to the seven electrons of Gd³⁺, as in the final state of the main line. The hole would otherwise draw in more. The limit also keeps the empty 4f orbitals out of ordinary bonding, which may make the energy a little too high.", "The same calculation in plain r²SCAN gives 1184.04 eV. Part of that difference is the core's own, and alike in all of the element's crystals."]}, "run_times": {"this_property": ["HSE06 single point (12 atoms, 32 k-points, spin-polarised): 36 s on 16 vCPUs (AMD EPYC).", "PBEsol DFPT permittivity and Born charges with their ground state (12 atoms, 60 k-points, 96-point k-mesh for the field's response in a reduced basis, 192-point k-mesh for the sum of the electric susceptibility, spin-polarised): 73 s on 16 vCPUs (AMD EPYC).", "pydefect, image-charge correction: 1 s on 4 vCPUs (Intel Xeon).", "r²SCAN single point (12 atoms, 32 k-points, spin-polarised): 12 s on 4 vCPUs (AMD EPYC).", "HSE06 ΔSCF core-level binding energy from a ground state and a core-hole run (48 atoms, 2×2×2 k-mesh, spin-polarised): 4.1 min on 16 vCPUs (Intel Xeon).", "r²SCAN ΔSCF core-level binding energy from a ground state and a core-hole run (48 atoms, 2×2×2 k-mesh, spin-polarised): 62 s on 16 vCPUs (Intel Xeon).", "Together these used 1.9 vCPU-hours."]}}